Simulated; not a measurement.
{"formula": "La2NiPtZn4", "space_group": "Amm2", "property": "relaxed structure and formation energy", "method": {"name": "r²SCAN", "program": "dft", "known_error": "On alloys and other crystals with few anions or none in our tests, it missed measured formation enthalpies by 0.05 eV per atom and volumes by 1.5% on average. Its competing phases and elements may have used any of our builds. Put on one zero, their energies agreed within 0.13 meV per atom in nine of ten, but about one magnetic run in fifty ended in another state."}, "notes": ["A learned potential took the relaxation's first steps, and DFT finished it. No distortion of lower symmetry was looked for, except any that an order of spins or orbitals brings, so the crystal may be unstable against one.", "The values with spin–orbit coupling rest on a further run, with no atom moved. All the others leave it out.", "The hull is built from a list of measured and predicted phases of these elements, in the same method. Most of those were relaxed by a learned potential and then loosely by DFT, which in a few left the potential's cell as it was.", "In our tests the cohesive energies of 22 transition metals missed by 0.4 eV per atom on average, and a compound carries its elements' errors in proportion.", "The states at the Fermi level are averaged over about 0.1 eV.", "A label such as La1 counts that element's sites, in the structure's order.", "Our list of phases has no other structure of this formula, so none was compared."], "values": {"formation_energy_eV_per_atom": -0.581, "energy_above_hull_meV_per_atom": 21, "cohesive_energy_eV_per_atom": 3.59, "band_gap_eV": 0.0, "states_at_fermi_level_per_eV_per_atom": 0.42, "unenhanced_sommerfeld_coefficient_mJ_per_K2_per_mol_of_atoms": 1.0, "density_g_per_cm3": 8.5, "volume_Å3_per_atom": 19.38, "magnetic_order": "none", "formation_energy_with_spin_orbit_eV_per_atom": -0.574, "band_gap_with_spin_orbit_eV": 0.0, "states_at_fermi_level_with_spin_orbit_per_eV_per_atom": 0.43, "dimensions_of_bonding": 3, "is_polar": true, "nearest_neighbours_Å": {"Ni–Zn": 2.53, "Pt–Zn": 2.66, "La–Ni": 2.68, "La–Pt": 2.79}, "neighbours": {"La1": "3 Ni (1 at 2.68 and 2 at 3.09 Å), 10 Zn (2 at 3.16, 4 at 3.19 and 4 at 3.28 Å) and 2 La at 3.94 Å", "La2": "3 Pt (1 at 2.79 and 2 at 3.01 Å), 10 Zn (2 at 3.17, 4 at 3.29 and 4 at 3.42 Å) and 2 La at 3.94 Å", "Ni": "6 Zn (2 at 2.53 and 4 at 2.56 Å) and 3 La (1 at 2.68 and 2 at 3.09 Å)", "Pt": "6 Zn (4 at 2.66 and 2 at 2.67 Å) and 3 La (1 at 2.79 and 2 at 3.01 Å)", "Zn1": "2 Ni at 2.56 Å, 1 Pt at 2.67 Å, 4 Zn (1 at 2.78, 2 at 2.87 and 1 at 3.26 Å) and 5 La (1 at 3.16, 2 at 3.28 and 2 at 3.29 Å)", "Zn2": "1 Ni at 2.53 Å, 2 Pt at 2.66 Å, 4 Zn (2 at 2.87, 1 at 3.13 and 1 at 3.26 Å) and 5 La (1 at 3.17, 2 at 3.19 and 2 at 3.42 Å)"}, "lowest_mixture_of_other_formulas": [{"formula": "LaPtZn", "space_group": "Pnma", "share_of_atoms": 0.375, "formation_energy_eV_per_atom": -0.972, "structure_is_by_analogy": true}, {"formula": "LaNi2Zn3", "space_group": "P6/mmm", "share_of_atoms": 0.25, "formation_energy_eV_per_atom": -0.367, "structure_is_by_analogy": true}, {"formula": "LaZn4", "space_group": "Cmcm", "share_of_atoms": 0.208, "formation_energy_eV_per_atom": -0.372, "structure_is_from": "the Materials Project"}, {"formula": "LaNiZn2", "space_group": "Cmcm", "share_of_atoms": 0.167, "formation_energy_eV_per_atom": -0.406, "structure_is_by_analogy": true}], "energy_above_that_mixture_meV_per_atom": 21}, "structure": {"cell": {"a": 7.52, "b": 4.146, "c": 9.943}, "sites": [["La", "2a", 0, 0, 0], ["La", "2b", 0.5, 0, 0.1196], ["Ni", "2a", 0, 0, 0.2694], ["Pt", "2b", 0.5, 0, 0.8385], ["Zn", "4c", 0.1847, 0, 0.7142], ["Zn", "4c", 0.2917, 0, 0.3965]], "relaxed_in": "r²SCAN", "before_relaxation": {"source": "a calculated one from the Open Quantum Materials Database", "space_group": "Amm2", "cell": {"a": 7.656, "b": 4.128, "c": 9.959}, "sites": [["La", "2a", 0, 0, 0], ["La", "2b", 0.5, 0, 0.123], ["Ni", "2a", 0, 0, 0.2757], ["Pt", "2b", 0.5, 0, 0.8401], ["Zn", "4c", 0.1873, 0, 0.7129], ["Zn", "4c", 0.2915, 0, 0.4028]]}}, "notes_on_the_results": {"notes": ["The formation energy is relative to double hcp La, ferromagnetic fcc Ni, fcc Pt and hcp Zn.", "No lower state came from starting with parallel spins."]}, "run_times": {"relaxation_and_ground_state": ["The learned potential PET-OMat, first guess at the structure, which DFT may not use (8 atoms): 7 s on 4 vCPUs (Intel Xeon).", "r²SCAN single point, 5 runs (8 atoms): from 15 s (240 k-points, light settings) to 34 s (600 k-points) on 4 vCPUs (AMD EPYC), summing to 1.9 min.", "r²SCAN relaxation, 2 runs (8 atoms): 16 s (240 k-points, 7 steps) and 24 s (600 k-points, 6 steps) on 16 vCPUs (AMD EPYC).", "r²SCAN single point with band energies (8 atoms, 288 k-points, bands at 270 k-points): 17 s on 16 vCPUs (AMD EPYC).", "r²SCAN single point with density of states (8 atoms, 108 k-points, 864-point k-mesh for the density of states): 23 s on 4 vCPUs (AMD EPYC).", "r²SCAN+SOC single point with density of states (8 atoms, 108 k-points, 864-point k-mesh for the density of states): 31 s on 16 vCPUs (AMD EPYC).", "Together these used 33 vCPU-minutes."]}}